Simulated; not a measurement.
{"property": "adsorption energy", "adsorbate": "SF6", "adsorbate_name": "sulfur hexafluoride", "adsorbate_formula": "F6S", "surface": "bare Ir(111)", "series": ["Adsorption of fluorinating gases on bare Ir(111), changing the gas", "Adsorption of compounds of S on bare Ir(111), changing the ligands", "Adsorption of the compounds MF6 on bare Ir(111), changing the central atom M", "Adsorption of SF6 on the close-packed faces of bare metals, changing the metal"], "definition": "The energy of the slab with one adsorbate, less those of the relaxed clean slab and the free adsorbate, so that a negative one means binding. It has no zero-point, thermal or spin–orbit term.", "method": "Plane-wave PAW DFT, with a dipole correction and Gaussian smearing of 0.2 eV, extrapolated to none. r²SCAN+rVV10 relaxed the slabs at a cutoff of 570 eV with a shifted 2×2 mesh, and their energies are single points with a shifted 3×3 mesh. rev-vdW-DF2 and vdW-DF2 each relaxed the lowest structure and its references again, with no search of its own (so a looser form may be lower in it) and with the slab scaled to its own lattice, at 510 eV (570 for vdW-DF2). The free adsorbate is in a box, at Γ with 0.01 eV of smearing. The DFT code's cutoffs are the middle of a smooth edge, and its single points have its search for lower electronic states. The slab's runs have no spin.", "slab": "The slab was cut from the bulk crystal, with 4 atomic layers. The lowest 2 are held at the bulk's places. Its cell has 64 Ir, and one adsorbate on one side, which is 0.98 per nm².", "search": "The learned potential PET-MAD with D3 and another learned potential proposed poses from 240 starts and 48 further moves. DFT took a few steps in 13 trials, and went on to relax 6. The search was for the whole molecule, and didn't look for its reactions, whose products may lie much lower. Starts were put in contact, so a barrier may lie between the gas and a structure here.", "known_errors": "Against 16 measured energies of NH₃ and small organic molecules on Cu, Ag, Au and Pt, r²SCAN+rVV10 failed our check. It missed them by 0.22 eV on average (31% of their mean), always binding too strongly, and changes between like cases by 0.22 eV (42%). The other methods' errors in the energies were 11% in rev-vdW-DF2, 34% in vdW-DF2 and 55% in RPBE (4 cases). None of those adsorbates had F. Against the RPA on its own structures, on Cu, Ru, Mo and TiN, r²SCAN+rVV10 bound molecules more strongly by 0.42 eV on average (44%, in 38 cases), and atoms and radicals by 0.45 eV (12%, in 17). rev-vdW-DF2 did so by 21% and 13%. In 70 random cases, two searches that were at least as thorough as this one differed by over 0.05 eV in five (by up to 1.2 eV, or about 50%), and in a sixth only one of them found a minimum with the molecule whole. So a lower structure is missed in a few per cent or more. In 25 cases, 1.3 to 2 times the area moved the energy by 0.02 eV on average (1%), and 0.19 at most. On ten metallic faces two more held layers moved CO's and O's energies by 0.06 eV on average (2%), and by 0.13 at most. ", "adsorption_energy_eV": {"r²SCAN+rVV10": -0.31, "rev-vdW-DF2": -0.2, "vdW-DF2": -0.25}, "lower_product_from_another_start": {"about": "So in r²SCAN+rVV10 the whole adsorbate is at best metastable. The barrier to this wasn't calculated and may be high, and other products may lie lower.", "binding": "It is split into F3S (bonded to the surface's Ir) and 3 × F (bonded to the surface's Ir). Within the adsorbate 3 S–F bonds opened."}, "in_r²SCAN+rVV10": {"geometry": {"about": "A bond here is a distance within 0.4 Å of the sum of two covalent radii, or 0.3 Å with H.", "binding": "No atom of it is within bonding distance of the surface, and it has no ordinary hydrogen bond.", "pair_that_comes_nearest_to_a_bond_ang": {"adsorbate F to surface Ir": 3.23}, "height_of_its_lowest_F_over_the_outermost_Ir_ang": 3.21, "its_most_changed_bonds_free_and_adsorbed_ang": {"S–F": [[1.574, 1.579], [1.574, 1.578], [1.574, 1.578], [1.574, 1.572]]}, "largest_move_in_the_slab_but_for_H_ang": {"Ir": 0.0}, "shortest_distance_to_its_periodic_images_ang": 8.62}, "parts_of_the_energy_eV": {"straining_the_slab": 0.0, "straining_the_adsorbate": 0.0, "joining_the_two_in_those_shapes": -0.31}, "rVV10's_term_within_the_whole_eV": -0.26, "bader_charges_e": {"net_on_the_adsorbate's_atoms": -0.05}, "dipole_of_the_free_adsorbate_debye": 0.0, "work_function_clean_and_covered_eV": [5.63, 5.48], "d_band_centre_of_the_clean_site_from_the_fermi_level_eV": {"Ir": -2.32}, "structure": {"about": "In Å, from the slab's nearest atom, with z along the outward normal.", "cell_ang": [[10.844, 0.0, 0.0], [-5.422, 9.391, 0.0], [0.0, 0.0, 28.0]], "adsorbate": ["S -1.37 -0.77 4.13", "F -0.30 -1.48 5.04", "F -1.28 0.52 5.03", "F -2.52 -1.33 5.04", "F -0.21 -0.20 3.21", "F -1.45 -2.06 3.22", "F -2.44 -0.05 3.22"], "nearest_atoms_of_the_slab": ["Ir 0.00 0.00 0.00", "Ir -2.71 0.00 0.00", "Ir -1.36 -2.35 0.00", "Ir -1.36 2.35 0.00", "Ir -4.07 -2.35 0.00", "Ir 1.35 -2.35 0.00", "Ir -4.07 2.35 0.00", "Ir 2.71 0.00 0.00", "Ir -2.71 -4.70 0.00", "Ir -5.42 0.00 0.00"]}}, "as_the_other_functionals_relaxed_it": {"rev-vdW-DF2": {"lattice_longer_by_percent": 0.6, "distance_from_its_F_to_Ir_ang": 3.38}, "vdW-DF2": {"lattice_longer_by_percent": 4.0, "distance_from_its_F_to_Ir_ang": 3.29}}, "orbital_levels_from_the_vacuum_eV": {"about": "An empty level within 1.2 eV of the vacuum is left out.", "r²SCAN+rVV10": {"free_adsorbate": {"highest_filled": -10.69, "lowest_empty": -2.46}}}, "runs_below": "They are those on the slab with its adsorbate, and any that ran out of memory. The references' had like inputs, and are left out with their warnings. The first steps were stopped after six on purpose, which the DFT code can call a failure.", "run_times": ["relaxations with a learned potential, and not DFT (71 atoms): 20 s on one shared H100.", "search for poses with the learned potential PET-MAD-S 1.6.0 and D3 (71 atoms): 856 s on 16 vCPUs (Intel Xeon).", "r²SCAN+rVV10 first steps from several poses in the DFT code, 4 runs (71 atoms): 422 to 1,574 s each on 8 vCPUs (AMD EPYC, Intel Xeon).", "r²SCAN+rVV10 relaxation, 4 runs (71 atoms): 133 to 478 s each on 8 vCPUs (AMD EPYC, Intel Xeon).", "r²SCAN+rVV10 single point, 3 runs (71 atoms): 568 to 1,776 s each on 8 vCPUs (AMD EPYC, Intel Xeon).", "rev-vdW-DF2 relaxation, 2 runs (71 atoms): 165 to 193 s each on 8 vCPUs (AMD EPYC).", "rev-vdW-DF2 single point, 2 runs (71 atoms): 121 to 123 s each on 8 vCPUs (AMD EPYC, Intel Xeon).", "vdW-DF2 relaxation, 2 runs (71 atoms): 171 to 535 s each on 8 vCPUs (AMD EPYC).", "vdW-DF2 single point, 2 runs (71 atoms): 135 to 323 s each on 8 vCPUs (AMD EPYC, Intel Xeon)."]}